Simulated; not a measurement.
{"formula": "Ti2Mn5AlB2", "space_group": "P4/mbm", "property": "electric field gradients and quadrupole couplings", "method": {"name": "r²SCAN", "program": "dft", "known_error": "In our tests on 74 crystals, none a known magnet or with a U, 83 quadrupole couplings lay typically 10% from the measured ones, but small ones can be far off, and in four salts with nearly degenerate d orbitals Fe's Mössbauer splittings were mostly 1.6 to 3 times too large."}, "notes": ["The gradients are for atoms at rest. Vzz is the tensor's principal value of largest size. A coupling is the size of eQVzz/h, for the isotope's tabulated quadrupole moment Q (Stone, IAEA, INDC(NDS)-0833, 2021). A site's number counts its element's sites in the structure's order.", "The gradients are those of the magnetic state, whose order, uneven filling of the orbitals or slight distortion can give a site a gradient or an asymmetry that the structure's symmetry forbids. Where it makes a site's atoms differ, the largest is given. An NQR line leaves out the hyperfine field of that order, which would split it.", "The remaining notes are on the crystal's structure and ground state.", "r²SCAN can give a metal moments that are too large, or that the real one lacks, and can choose the wrong order."], "caution": "Some of these results are doubtful; see the notes after them.", "structure": {"cell": {"a": 8.679, "c": 3.084}, "sites": [["Ti", "4g", 0.1712, 0.6712, 0], ["Mn", "2c", 0, 0.5, 0.5], ["Mn", "8j", 0.0687, 0.2203, 0.5], ["Al", "2a", 0, 0, 0], ["B", "4g", 0.3798, 0.8798, 0]], "relaxed_in": "r²SCAN", "starting_structure": "a calculated one from the Alexandria database"}, "values": {"sites": {"Ti": {"Vzz_1e21_V_per_m2": -1.74, "asymmetry": 0.95, "isotope": "49Ti", "quadrupole_coupling_size_MHz": 10.4, "highest_NQR_line_MHz": 2.01}, "Mn1": {"Vzz_1e21_V_per_m2": 7.84, "asymmetry": 0.56, "isotope": "55Mn", "quadrupole_coupling_size_MHz": 62.6, "highest_NQR_line_MHz": 17.8}, "Mn2": {"Vzz_1e21_V_per_m2": 3.54, "asymmetry": 0.84, "isotope": "55Mn", "quadrupole_coupling_size_MHz": 28.2, "highest_NQR_line_MHz": 7.66}, "Al": {"Vzz_1e21_V_per_m2": 0.37, "asymmetry": 0.0, "Vzz_axis": "along c", "isotope": "27Al", "quadrupole_coupling_size_MHz": 1.29, "highest_NQR_line_MHz": 0.388}, "B": {"Vzz_1e21_V_per_m2": -0.52, "asymmetry": 0.12, "isotope": "11B", "quadrupole_coupling_size_MHz": 0.512, "highest_NQR_line_MHz": 0.257}}}, "ground_state": {"method": "r²SCAN", "program": "dft", "energy_above_hull_meV_per_atom": 74, "magnetic_order": "ferrimagnetic", "kind_of_order_is_decided_in_this_method": false}, "notes_on_the_results": {"notes": ["By Löwdin's projections, Al's p orbital along the axis of Vzz holds 0.84 electrons, and the two across it 0.95 each on average. These counts move charge from anions to cations, so they compare only between sites with like neighbours, and to about 0.03 electron. In our tests an imbalance of under 0.2 electron followed the gradient poorly.", "At Ti, Mn1, Mn2 and B, a coarser mesh of k-points may change the gradient by up to a quarter, or by 0.04 × 10²¹ V/m² where it is small.", "Where the asymmetry is near 1, Vzz's sign and axis say little.", "The remaining notes are on the crystal's structure and ground state.", "The magnetic order is undecided, since the lowest states are too close to rank with confidence."]}, "run_times": {"this_property": ["r²SCAN single point with electric field gradients, 2 runs (20 atoms, spin-polarised): 66 s (352 k-points) and 1.8 min (792 k-points) on 16 vCPUs (Intel Xeon).", "r²SCAN single point (20 atoms, 352 k-points, spin-polarised): 80 s on 16 vCPUs (Intel Xeon).", "Together these used 67 vCPU-minutes."]}}